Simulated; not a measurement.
{"formula": "Cs2ZnH4", "space_group": "Pnma", "property": "lattice thermal conductivity", "of": {"temperature_K": 300}, "method": {"name": "the phonons' Boltzmann equation with three-phonon, four-phonon and isotope scattering, and wave-like tunnelling between branches, on forces from r²SCAN", "program": "The DFT code, phono3py 4.13 and FourPhonon 1.3, with our own scripts for the force constants", "known_error": "In our tests near 300 K, some in PBEsol, crystals that were too anharmonic for this method or had imaginary modes came out at 0.3 to 4 times the measured value."}, "notes": ["The crystal is taken as perfectly ordered, and any mixing of its elements on one kind of site, as in a solid solution, would usually lower the conductivity, and greatly if their masses differ widely.", "An element's sites are numbered in the order in which the structure lists them.", "Wavevectors q are in the reciprocal axes of the conventional cell.", "The remaining notes are on the crystal's structure and ground state.", "The gap in r²SCAN is typically 20 to 30% too narrow, by our tests."], "caution": "Some of these results are doubtful; see the notes after them.", "values": {"conductivity_W_per_m_K": null}, "structure": {"cell": {"a": 8.596, "b": 6.292, "c": 11.057}, "sites": [["Cs", "4c", 0.0169, 0.25, 0.1841], ["Cs", "4c", 0.3408, 0.25, 0.9042], ["Zn", "4c", 0.2539, 0.25, 0.5846], ["H", "4c", 0.194, 0.25, 0.4423], ["H", "4c", 0.4452, 0.25, 0.5952], ["H", "8d", 0.184, 0.0356, 0.6512]], "relaxed_in": "r²SCAN", "starting_structure": "a calculated one from the Materials Project"}, "ground_state": {"method": "r²SCAN", "program": "dft", "energy_above_hull_meV_per_atom": 0, "magnetic_order": "none"}, "notes_on_the_results": {"notes": ["The conductivity isn't settled, since the calculation gives its phonons a mean width of 11.6% of their frequencies, which is too wide for the method, whose limit is 8%. That width may be the method's error, since the crystal has stiff bonds, with phonons up to 1531 cm⁻¹, and where such bonds swing, as in a molecular ion, this method can overstate four-phonon scattering. Without four-phonon scattering, whose calculated rates are unsure once they are so high, the mean width would be 4.5%. The fitted force constants give no imaginary phonon.", "The solution itself came to 0.98 W/(m K), as a mean over directions. That and the figures below may be far off, and count as no values. In our tests, crystals that were too anharmonic mostly came out at 0.4 to 0.9 times their measured conductivities, but CuI at 4 times. The force constants were fitted to the forces in 50 randomly displaced supercells, with Born charges found by perturbation theory with r²SCAN.", "By direction, the solution came to 0.90 W/(m K) along a, 1.08 along b and 0.95 along c.", "The heat capacity is 1.26 MJ/(m³ K). In displacements as large as classical thermal motion's, the cubic forces are 30% of the harmonic ones. The strongest bonds set that figure, which says little of a loosely held atom. Over all the modes, most of which carry little heat, the phonons' widths are on average 11.6% of their frequencies, and would be 4.5% without four-phonon scattering. Four-phonon collisions make 15% of the scattering of those that carry the heat.", "Half of the heat is carried by phonons below 25 cm⁻¹, and nine tenths below 44, in a spectrum that reaches 1531 and whose widest gap runs from 750 to 1420. Half is carried by free paths of over 21 nm, in modes that hold 1.1% of the heat capacity. Half is carried by phonons that are faster than 1.4 km/s, and half by those that live longer than 15 ps. These medians follow whichever modes still carry the heat, so more scattering can raise them.", "By frequency, 30% of the heat is carried below 20 cm⁻¹, and from there, in steps of 10 cm⁻¹, the shares are 35, 23, 4, 2 and 3%, with 3% above 70. By branch, counted from the lowest at each wavevector, the first 6 carry 24, 25, 28, 6, 5 and 1%, and the other 78 together 11%.", "These are the 8 modes with the largest shares of the heat on this mesh of 225 wavevectors, each with its number of equivalent wavevectors, its frequency, speed and lifetime, and their joint share: branch 3 at q = (1/5, 1/9, 0), ×4, 25 cm⁻¹, 2.4 km/s, 24 ps, 3.9%; branch 3 at q = (1/5, 1/9, 1/5), ×8, 30 cm⁻¹, 2.3 km/s, 14 ps, 3.5%; branch 3 at q = (0, 1/9, 1/5), ×4, 23 cm⁻¹, 2.6 km/s, 18 ps, 3.0%; branch 3 at q = (0, 0, 1/5), ×2, 16 cm⁻¹, 2.6 km/s, 33 ps, 2.9%; branch 3 at q = (1/5, 0, 1/5), ×4, 25 cm⁻¹, 2.4 km/s, 16 ps, 2.4%; branch 3 at q = (0, 1/9, 0), ×2, 16 cm⁻¹, 2.7 km/s, 25 ps, 2.4%; branch 3 at q = (1/5, 0, 0), ×2, 18 cm⁻¹, 2.2 km/s, 22 ps, 2.0%; branch 2 at q = (1/5, 1/9, 1/5), ×8, 18 cm⁻¹, 1.5 km/s, 18 ps, 1.8%. The modes nearest Γ also stand for the longer waves that the mesh misses, so their shares, and those of the lowest frequencies, depend on the mesh.", "It would be 16% higher without four-phonon scattering, the same with one isotope of each element, and 1% higher by relaxation times. Tunnelling between modes gives 22% of it, or 0.22 W/(m K), which is left out of the shares of the heat above. Our own correction for the longest sound waves, which phono3py's mesh samples poorly, gives 12% of the conductivity. In grains of 100 nm, whose walls scatter every phonon, it is 0.80 W/(m K), or 82% as much. That includes 0.22 W/(m K) of tunnelling, which was calculated again with the walls' scattering added to the modes' widths. Of the heat in those grains, tunnelling aside, half is carried below 28 cm⁻¹ and nine tenths below 52, and the lowest three branches carry 72%. With tunnelling, the conductivity within such a grain is 0.74 W/(m K) along a, 0.88 along b and 0.78 along c. Tunnelling isn't calculated again for the mean values without four-phonon scattering and with one isotope of each element, but is held at 0.22 W/(m K).", "By the fitted force constants, the lowest optical mode at Γ is 38 cm⁻¹, with 88% of its kinetic energy on Cs (56% on Cs2 and 32% on Cs1) and 11% on Zn; and the lowest mode of the waves that double the cell, at q = (0, 0, 1/2), is 23 cm⁻¹, moving the atoms mostly along a, with 82% of its kinetic energy on Cs (46% on Cs2 and 36% on Cs1) and 17% on Zn. Under 40 cm⁻¹ the fit can be off by tens of cm⁻¹, and can hide a weak instability. A mode can be low because its atoms are heavy, so these shares needn't show which atom is held most loosely.", "At 300 K its phonons are strongly damped. Heat then also shifts their frequencies, which is left out, and can change the value by a third or more. The widths and the four-phonon share may be too high, and the conductivity too low, since the crystal has stiff bonds, with phonons up to 1531 cm⁻¹, and where such bonds swing, as in a molecular ion, this method can overstate four-phonon scattering. Hydrogen's zero-point motion is large, and its effect on the force constants is left out. In our test, r²SCAN gave LiH 1.5 times its measured conductivity, and NaH 3 times a pressed pellet's.", "A separate calculation of its harmonic spectrum, by frozen waves, found no imaginary mode at its own wavevectors."]}, "run_times": {"this_property": ["Drawing of randomly displaced supercells: 3 s on 4 vCPUs (AMD EPYC).", "r²SCAN single point, 54 runs: from 12 s (140 atoms, 2 k-points) to 38 s (140 atoms, 6 k-points) on 16 vCPUs (AMD EPYC), summing to 18 min.", "r²SCAN DFPT permittivity and Born charges with their ground state (28 atoms, 16 k-points, further k-points of its own for the field's response): 29 s on 16 vCPUs (AMD EPYC).", "phono3py and FourPhonon, phonon Boltzmann transport with three-phonon scattering and randomly sampled four-phonon processes, after a fit of force constants to given forces (28 atoms, 225 three-phonon q-points): 7.9 min on 16 vCPUs (AMD EPYC).", "Together these used 7.0 vCPU-hours."]}}